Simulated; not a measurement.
{"formula": "SrLaRh2In4", "space_group": "Amm2", "property": "optical response and colour of a metal", "method": {"name": "r²SCAN", "program": "dft", "known_error": "In our tests on 21 metals, its reflectance near 633 nm missed the measured one by 4 percentage points in the median, but by 19 to 28 in copper, TiN and AuAl₂, and in an earlier test by 38 in VN."}, "notes": ["The spectrum is that of independent particles, without local fields or spin–orbit coupling. The free electrons' damping isn't calculated, but taken as 0.1 eV. The transitions between bands are smeared by 0.1 eV, and their lifetimes, which would smooth peaks and dips, are left out.", "A reflectance is a flat surface's at normal incidence, and the colour is that of its mirror reflection in daylight. They and ε are means over polarisations. The film is free-standing and has that mean ε, and the sunlight is AM1.5G. The sphere is far smaller than the wavelength, and a value for a range is a mean over photon energy. The dip is the lowest clear local minimum from 390 to 750 nm, and its place is only rough.", "r²SCAN misplaces the f levels of La, so the transitions from or to them are unreliable.", "The lowest plasmon is taken as the first energy at which ε₁ rises through zero with an ε₂ under 2, or under 5 if that zero is sharp. The strongest peak of energy loss can lie far higher. Over 8 eV ε₁ often grazes zero, so the plasmon can be many eV wide, and another zero could have counted. Its energy hasn't been tested against measurement."], "structure": {"cell": {"a": 8.005, "b": 4.504, "c": 10.427}, "sites": [["Sr", "2a", 0, 0, 0], ["La", "2b", 0.5, 0, 0.1182], ["Rh", "2a", 0, 0, 0.2762], ["Rh", "2b", 0.5, 0, 0.8589], ["In", "4c", 0.1972, 0, 0.7155], ["In", "4c", 0.3004, 0, 0.4079]], "relaxed_in": "r²SCAN", "starting_structure": "a calculated one from the Open Quantum Materials Database"}, "values": {"unscreened_plasma_energy_of_free_electrons_eV": 3.76, "least_unscreened_plasma_energy_over_polarisations_eV": 3.54, "polarisation_of_plasmon_and_onset": "along b", "lowest_plasmon_eV": 12.09, "interband_onset_eV": null, "reflectance_percent": {"450 nm": 49, "550 nm": 47, "633 nm": 49, "650 nm": 50}, "permittivity_at_633_nm": {"ε1": 1.6, "ε2": 16}, "dip_in_reflectance": {"wavelength_nm": 540, "reflectance_percent": 47}, "interband_ε2": {"0.5 eV": 45, "0.75 eV": 36, "1 eV": 28, "1.25 eV": 25, "1.5 eV": 17, "2 eV": 15, "3 eV": 13, "5 eV": 6.8}, "colour_CIELAB": {"L*": 74, "a*": 2, "b*": -1, "C*": 2}, "sunlight_absorbed_by_an_opaque_piece_percent": 45, "daylight_through_a_10_nm_film_percent": 29, "width_of_hyperbolic_range_eV": 0.0, "absorption_of_a_small_sphere_in_water_um2_per_um3": {"400 to 700 nm": 16, "700 to 1350 nm": 6.8}, "mean_interband_ε2_from_800_to_2500_nm": 29}, "ground_state": {"method": "r²SCAN", "program": "dft", "energy_above_hull_meV_per_atom": 2, "magnetic_order": "none"}, "notes_on_the_results": {"notes": ["The free electrons' plasma energy is 3.76 eV (3.8 along a, 4.0 along b and 3.5 along c). The plasmon is given for light polarised along b, where the crystal conducts best. That polarisation's ε₁ first rises through zero at 0.96 eV, but with an ε₂ of 32 that is too damped to count as a plasmon. The lowest zero that is sharp, or has little loss, is the plasmon at 12.09 eV.", "For light polarised along b, the ε₂ of the transitions between bands is already over 1 at 0.3 eV, the lowest energy that is looked at, so no onset is given. A clear window, in which it stays under 1 just above the plasmon, is looked for only where the plasmon lies under 5 eV.", "At 633 nm, by axis, ε is 1.0 + 11i along a, −3.9 + 15i along b and 7.6 + 21i along c. Depending on the polarisation, it reflects 42% along a, 55% along b and 50% along c, a contrast of 12 points by the unrounded values.", "The absorption of a small sphere of it in water has no strong, clear peak between 0.5 and 5 eV, but rises to 77 μm² per μm³ by 5 eV. The sphere's plasmon needs ε₁ near −3.5 and a small ε₂.", "From 1.26 eV to 3.41 eV, ε₁ is negative for one polarisation and positive for another, and that is the widest of several such stretches. But to count as hyperbolic it has to be larger in size than ε₂ in both, and no such range is 0.05 eV wide. Within that stretch it comes nearest at 1.48 eV, where ε is −5.6 + 12i along a, −8.4 + 21i along b and 6.7 + 20i along c."]}, "run_times": {"this_property": ["r²SCAN single point with independent-particle optics (8 atoms, 400 k-points, 200-point k-mesh for the optics, 135 bands, k·p interpolation between the k-points): 2.4 min on 4 vCPUs (AMD EPYC)."]}}